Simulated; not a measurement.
{"formula": "ZrO2", "space_group": "Fm-3m", "property": "the optical frequencies, with the atoms that move in each", "method": {"name": "lattice dynamics at Γ, starting from the crystal as relaxed in MS2", "program": "VASP 6.6.1", "run_in": "MS2", "as_run": ["VASP calculated the vibrations at Γ from displacements in MS2, for the relaxed crystal."], "in_general": "The harmonic frequencies at the zone centre of the primitive cell are calculated in the ground state's own method and magnetic order, for a metal or an insulator. They leave out the longitudinal shift, anharmonicity and the rest of the zone, so they can't show that a crystal is stable. Against 15 or more crystals' measurements, r²SCAN's and HSE06's highest frequency was typically 2 or 3% off, more if soft. Our DFT code gives the force constants, or VASP the forces on displaced atoms, from which our own scripts take them. The scripts impose the crystal's symmetry and the acoustic sum rule, and find the modes.", "caveats": ["Pure ZrO₂ is cubic only when very hot. Cubic crystals measured at room temperature usually hold Y or Ca, with O vacancies. This is the pure oxide."]}, "notes": ["VASP calculated the vibrations at Γ from displacements in MS2, for the relaxed crystal."], "structure": {"cell": {"a": 5.084}, "sites": [["Zr", "4a", 0, 0, 0], ["O", "8c", 0.25, 0.25, 0.25]], "relaxed_in": "MS2", "starting_structure": "a measured one from the Crystallography Open Database"}, "values": {"lowest_optical_vibration_at_Γ_in_cm⁻¹": 241, "highest_vibration_at_Γ_without_the_longitudinal_shift_in_cm⁻¹": 569}, "notes_on_the_results": {"notes": ["Optical vibrations at Γ in cm⁻¹, each with the element that has the largest share of its kinetic energy: 241 (×3, 74% O), 569 (×3, 100% O). In a polar crystal these are the transverse frequencies.", "Each element's frequency in cm⁻¹, if one of its atoms moved in every primitive cell, all in step, with the other atoms held, as a root mean square over sites and directions: Zr 123 and O 428. That leaves out the forces between an atom and its own copies, the nearest 3.6 Å away, so an atom that moved alone could be far faster. The root mean square of all the frequencies at Γ, with the three acoustic ones as zero, is 357 cm⁻¹."]}, "run_times": {"this_calculation": ["VASP, MS2 forces in one displaced cell for Γ phonons, 2 runs (3 atoms, 7×7×7 k-mesh): 20 to 42 s each on 16 vCPUs (AMD EPYC)."]}}